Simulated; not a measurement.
{"formula": "MnTiO4", "space_group": "I-4m2", "property": "magnetocrystalline anisotropy and orbital moments", "method": {"name": "r²SCAN with spin–orbit coupling, in the projected form, by second variation", "program": "dft", "known_error": "On insulators with first-row d³ or high-spin d⁵ ions in our tests, it missed the measured anisotropy by up to 0.35 meV per magnetic atom. On eight of those in the DFT code, second variation missed by up to 0.13 meV, which was half of that crystal's measured value, and gave the wrong sign for one with a tiny anisotropy. r²SCAN has no unique form for spins that can tilt. On 60 random magnets with small cells, in the DFT code but with older PAW data and coarser k-meshes, the spin–orbit part in its multicollinear form, which we trust less, differed from the projected form's by a median of 21%, and had the other sign for 6. In the projected form, second variation came within 10% of self-consistent runs for 56 of the 58 of those that had both."}, "notes": ["The anisotropy is for 0 K, and includes the dipolar energy. We haven't tested the orbital moments against measurements.", "An element's sites are numbered as they come in the structure.", "The remaining notes are on the crystal's structure and ground state.", "In our tests on oxides, the gap in r²SCAN with a U missed measured ones by 0.5 eV on average, and was about as often too wide as too narrow.", "r²SCAN+U can choose the wrong magnetic order, or give one to a crystal that really has none."], "caution": "Some of these results are doubtful; see the notes after them.", "values": {"anisotropy_constant_MJ_per_m3": -0.032, "anisotropy_energy_meV_per_magnetic_atom": -0.013, "easy_plane_at_right_angles_to": "c", "direction_is_clear_of_the_known_error": false, "spin_magnetisation_T": 0.53, "orbital_moments_μB": {"spins along c": {"Mn": -0.016, "O2": 0.003}, "spins along a": {"Mn": -0.015, "O2": 0.001}}}, "structure": {"cell": {"a": 3.741, "c": 9.356}, "sites": [["Mn", "2a", 0, 0, 0], ["Ti", "2c", 0, 0.5, 0.25], ["O", "4e", 0, 0, 0.2013], ["O", "4f", 0, 0.5, 0.038]], "relaxed_in": "r²SCAN+U (U = 1.7 eV on Mn and 1.4 eV on Ti)", "starting_structure": "a calculated one from the Alexandria database"}, "ground_state": {"method": "r²SCAN+U", "program": "dft", "energy_above_hull_meV_per_atom": 58, "magnetic_order": "ferromagnetic"}, "notes_on_the_results": {"notes": ["Spin–orbit coupling is added to the collinear state by second variation. In r²SCAN the spin moments within atomic spheres are Mn 2.52 μB. This calculation leaves out the U, so its moments and gap differ from the ground state's. Without spin–orbit coupling, and on a rough k-mesh, the gap is about 1.0 eV.", "The spins come out lying in the plane at right angles to c. Along c they cost 0.0129 meV per magnetic atom more, so K = −0.032 MJ/m³, to within about 0.045 from the k-points and their smearing. K is too near its error, so which direction is easier isn't settled.", "In meV per magnetic atom, the energy along a less that along c is made of +0.0023 from spin–orbit coupling in second variation and −0.0153 from the dipolar fields between the atoms (without a sample's shape). Half the change in each element's spin–orbit energy is Mn +0.0098, Ti −0.0019, O −0.0054. That splits what two elements cause together equally between them, and would add up to the first part if second order were exact.", "Orbital moments are means over a site's atoms, projected on orthogonalised (Löwdin) atomic orbitals, in second variation, and positive where parallel to the atom's spin.", "The anisotropy field 2|K|/M would be 0.149 T, but no field, magnetic hardness or energy product is given as a value, since K's sign isn't settled.", "The elements' parts nearly cancel, so second variation may be far off a self-consistent result.", "The dipolar part is summed over the spin density of the run without spin–orbit coupling. It leaves out each atom's field on itself, taking an atom to be all the points that lie nearest to it. With touching spheres as the atoms, it would be −0.0173 meV per magnetic atom, in place of −0.0153.", "In its projected form, r²SCAN sees the spin density only along the direction that is being tested, so a tilt of the spins away from that direction has no exchange field.", "The finest k-mesh has 1,944 points, with a smearing of 0.05 eV. The directions are compared by their free energies at that smearing. The PAW data and the cutoff, of 594 eV, are the defaults of the DFT code.", "The remaining notes are on the crystal's structure and ground state.", "Another structure of this formula, one from Alexandria in space group P2_1/c, lies 39 meV per atom below the crystal."]}, "run_times": {"this_property": ["r²SCAN single point (6 atoms, 243 k-points, spin-polarised): 20 s on 4 vCPUs (Intel Xeon).", "NumPy and SciPy, dipolar sum over the spin density: 6 s on 4 vCPUs (Intel Xeon).", "r²SCAN single point with force-theorem magnetic anisotropy, continued from the converged state (6 atoms, 243 k-points, 1,944-point k-mesh for the non-self-consistent bands, spin-polarised): 1.7 min on 4 vCPUs (Intel Xeon).", "Together these used 8.6 vCPU-minutes."]}}